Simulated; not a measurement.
{"formula": "CrCoNi14", "space_group": "Amm2", "property": "relaxed structure and formation energy", "method": {"name": "r²SCAN", "program": "dft", "known_error": "On magnetic metals in our tests, it missed measured formation enthalpies by 0.08 eV per atom and volumes by 2% on average. Its competing phases and elements may have used any of our builds. Put on one zero, their energies agreed within 0.13 meV per atom in nine of ten, but about one magnetic run in fifty ended in another state."}, "notes": ["A learned potential took the relaxation's first steps, and DFT finished it. No distortion of lower symmetry was looked for, except any that an order of spins or orbitals brings, so the crystal may be unstable against one.", "The hull is built from a list of measured and predicted phases of these elements, in the same method. Most of those were relaxed by a learned potential and then loosely by DFT, which in a few left the potential's cell as it was.", "In our tests the cohesive energies of 22 transition metals missed by 0.4 eV per atom on average, and a compound carries its elements' errors in proportion.", "The states at the Fermi level are averaged over about 0.1 eV.", "A label such as Ni1 counts that element's sites, in the structure's order.", "The formation energy is relative to antiferromagnetic bcc Cr, ferromagnetic fcc Co (lower in r²SCAN than its usual form) and ferromagnetic fcc Ni.", "Our list of phases has no other structure of this formula, so none was compared.", "r²SCAN puts the magnetic metals Cr, Fe and Co too low in energy beside many of their compounds, so one that has been made can seem unstable, most of all where that element is among its competing phases. In our tests, the formation energies of CoSb, Co₂P, Zr₂Co, HfCo₂, FeGe, FeSi and Cr₃Si lay about 0.1 to 0.2 eV per atom above measured ones, but those of Pt's alloys with Cr or Fe (CrPt₃, FePt, FePt₃ and Fe₃Pt) lay about as far below.", "r²SCAN can give a metal moments that are too large, or that the real one lacks, and can choose the wrong order."], "structure": {"cell": {"a": 8.094, "b": 4.942, "c": 8.562}, "sites": [["Cr", "2a", 0, 0, 0], ["Co", "2a", 0, 0, 0.4994], ["Ni", "2b", 0.5, 0, 0.1693], ["Ni", "2b", 0.5, 0, 0.6685], ["Ni", "4c", 0.2522, 0, 0.8359], ["Ni", "4c", 0.2472, 0, 0.3368], ["Ni", "4d", 0, 0.249, 0.7494], ["Ni", "4e", 0.5, 0.2507, 0.9176], ["Ni", "8f", 0.2513, 0.2509, 0.0859]], "relaxed_in": "r²SCAN", "before_relaxation": {"source": "a calculated one from the Alexandria database", "space_group": "Amm2", "cell": {"a": 8.143, "b": 4.97, "c": 8.631}, "sites": [["Cr", "2a", 0, 0, 0], ["Co", "2a", 0, 0, 0.5002], ["Ni", "2b", 0.5, 0, 0.167], ["Ni", "2b", 0.5, 0, 0.6675], ["Ni", "4c", 0.2483, 0, 0.835], ["Ni", "4c", 0.2489, 0, 0.3349], ["Ni", "4d", 0, 0.2496, 0.7503], ["Ni", "4e", 0.5, 0.2495, 0.9176], ["Ni", "8f", 0.2476, 0.2499, 0.0837]]}}, "values": {"formation_energy_eV_per_atom": 0.045, "energy_above_hull_meV_per_atom": 49, "cohesive_energy_eV_per_atom": 4.54, "band_gap_eV": 0.0, "states_at_fermi_level_per_eV_per_atom": 1.13, "unenhanced_sommerfeld_coefficient_mJ_per_K2_per_mol_of_atoms": 2.67, "density_g_per_cm3": 9.04, "volume_Å3_per_atom": 10.7, "magnetic_order": "ferromagnetic", "kind_of_order_is_decided_in_this_method": true, "net_moment_μB_per_formula_unit": 14.31, "dimensions_of_bonding": 3, "is_polar": true, "nearest_neighbours_Å": {"Co–Ni": 2.44, "Ni–Ni": 2.46, "Cr–Ni": 2.47}, "neighbours": {"Cr": "10 Ni (4 at 2.47, 2 at 2.48 and 4 at 2.49 Å) and 2 Co at 2.47 Å [anticuboctahedron]", "Co": "10 Ni (2 at 2.44, 4 at 2.47 and 4 at 2.49 Å) and 2 Cr at 2.47 Å [anticuboctahedron]", "Ni1, Ni2 and Ni6": "12 Ni at 2.46 to 2.50 Å [anticuboctahedron]", "Ni3": "11 Ni (2 at 2.46, 7 at 2.47 and 2 at 2.50 Å) and 1 Cr at 2.48 Å [cuboctahedron]", "Ni4": "1 Co at 2.44 Å and 11 Ni at 2.46 to 2.50 Å [cuboctahedron]", "Ni5": "8 Ni at 2.46 to 2.50 Å, 2 Co at 2.47 Å and 2 Cr at 2.47 Å [anticuboctahedron]", "Ni7": "10 Ni (3 at 2.46, 4 at 2.47 and 3 at 2.48 Å), 1 Co at 2.49 Å and 1 Cr at 2.49 Å [cuboctahedron]"}, "lowest_mixture_of_other_formulas": [{"formula": "CoNi8", "space_group": "I4/mmm", "share_of_atoms": 0.562, "formation_energy_eV_per_atom": -0.007, "structure_is_from": "Alexandria"}, {"formula": "Ni", "share_of_atoms": 0.375}, {"formula": "Cr", "share_of_atoms": 0.062}], "energy_above_that_mixture_meV_per_atom": 49}, "run_times": {"relaxation_and_ground_state": ["The learned potential PET-OMat, first guess at the structure, which DFT may not use (16 atoms): 13 s on 4 vCPUs (AMD EPYC).", "r²SCAN single point, 2 runs (16 atoms): 47 s (75 k-points, spin-polarised) and 64 s (288 k-points, light settings) on 4 vCPUs (Intel Xeon).", "r²SCAN single point, 18 runs (spin-polarised): from 23 s (16 atoms, 320 k-points, light settings) to 3.4 min (64 atoms, 72 k-points, light settings) on 16 vCPUs, summing to 29 min.", "r²SCAN relaxation, 4 runs (16 atoms, spin-polarised): from 41 s (256 k-points, 5 steps) to 2.5 min (1,296 k-points, 4 steps) on 16 vCPUs, summing to 5.6 min.", "r²SCAN single point, 7 runs (32 atoms, spin-polarised, light settings): from 2.0 min (160 k-points) to 7.2 min (192 k-points) on 16 vCPUs, summing to 27 min.", "r²SCAN single point, 5 runs (32 atoms, spin-polarised, light settings): from 4.6 min to 24 min (both of those: 144 k-points) on 32 vCPUs (Intel Xeon), summing to 75 min.", "r²SCAN single point, with its SCF unconverged, 4 runs (32 atoms, spin-polarised, light settings): from 8.6 min (160 k-points) to 16 min (192 k-points) on 16 vCPUs, summing to 49 min.", "r²SCAN single point with band energies (16 atoms, 1,296 k-points, bands at 233 k-points, spin-polarised): 4.0 min on 16 vCPUs (Intel Xeon).", "Together these used 71 vCPU-hours."]}}